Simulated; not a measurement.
{"formula": "Tl2HgSiTe4", "space_group": "I-42m", "property": "spin–orbit splittings at the band edges", "method": {"name": "r²SCAN with spin–orbit coupling", "program": "dft", "known_error": "In our tests on 11 semiconductors with no atom heavier than tellurium, r²SCAN's split-off energies were typically 5% under the measured ones (in Carrier and Wei, arXiv:cond-mat/0403409), while its gaps are usually too narrow, and its spin splittings have had only one test against measurement (Sakano et al., arXiv:1205.3005)."}, "notes": ["The bands, and so the gap, were made self-consistent with spin–orbit coupling, with no atom moved.", "Coordinates of k are in the reciprocal axes of the conventional cell.", "The remaining notes are on the crystal's structure and ground state.", "Without spin–orbit coupling, a narrow gap in r²SCAN+rVV10 of a compound of Sb, Te, Hg or Tl can be too wide as well as too narrow."], "caution": "Some of these results are doubtful; see the notes after them.", "structure": {"cell": {"a": 8.42, "c": 7.092}, "sites": [["Tl", "4c", 0, 0.5, 0], ["Hg", "2a", 0, 0, 0], ["Si", "2b", 0, 0, 0.5], ["Te", "8i", 0.1708, 0.1708, 0.2839]], "relaxed_in": "r²SCAN+rVV10", "starting_structure": "a calculated one, made by putting other elements into a structure from the Materials Project or the Crystallography Open Database and relaxing it with the learned potential PET-OMat"}, "values": {"r²SCAN_gap_without_the_coupling_eV": 0.65, "r²SCAN_gap_with_the_coupling_eV": 0.55, "valence_top_at": "near k = (0.99, 0, 0.01)", "conduction_bottom_at": "near k = (0.51, 0.49, 0.26)", "valence_spin_splitting_meV": 2, "valence_spin_splitting_coefficient_α_eV_Å": 0.15, "conduction_spin_splitting_meV": 9}, "ground_state": {"method": "r²SCAN+rVV10", "program": "dft", "energy_above_hull_meV_per_atom": 0, "magnetic_order": "none"}, "notes_on_the_results": {"notes": ["In so narrow a gap the coupling may have inverted the bands, which this calculation doesn't check.", "Without the coupling, neither edge is a threefold level that lies clear of the other bands, so no split-off energy is given.", "Spins at the valence edge: the band's two branches lie 2.3 meV apart. The edge lies 0.012 Å⁻¹ from the zone-boundary point k = (1, 0, 0), where time reversal makes them meet, and under 1 meV higher than the band there. Near that point they part by 2αk, with a linear coefficient α of 0.15 eV Å across [0 0 1] and next to nothing along it. The edge's offset is partly in a direction with less splitting, and parts the levels only as 0.008 Å⁻¹ would at the largest α. The spins turn the opposite way to k as k goes round the point, in Dresselhaus's pattern. Their component along any one axis makes up at most 50% of their squared length, with each direction of k weighted by its splitting squared. Rashba's pattern makes up 0% of the spins' squared length, with the same weights.", "Spins at the conduction edge: the band's two branches lie 8.7 meV apart. The edge is a valley away from the k-points at which time reversal makes them meet, so it has no linear coefficient. Of such points the band comes nearest to the edge at the zone-boundary point k = (1, 0, 0), 160 meV higher, near which its branches part by 2αk, with α of 0.14 eV Å across [0 0 1] and next to nothing along it."]}, "run_times": {"this_property": ["r²SCAN single point, 2 runs (8 atoms): 12 s (32 k-points) and 28 s (192 k-points) on 4 vCPUs (Intel Xeon).", "r²SCAN single point with band energies, 5 runs (8 atoms, 5×5×5 k-mesh): from 19 s (bands at 10 k-points) to 51 s (bands at 60 k-points) on 4 vCPUs (Intel Xeon), summing to 2.5 min.", "r²SCAN+SOC single point with band energies (8 atoms, 4×4×4 k-mesh, with a search for the band edges over many further k-points): 19 s on 16 vCPUs (AMD EPYC).", "Together these used 18 vCPU-minutes."]}}